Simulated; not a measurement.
{"formula": "BiCuNiS3", "space_group": "P2_12_12_1", "property": "lattice thermal conductivity", "of": {"temperature_K": 600}, "method": {"name": "the phonons' Boltzmann equation with three-phonon, four-phonon and isotope scattering, and wave-like tunnelling between branches, on forces from r²SCAN", "program": "The DFT code, phono3py 4.13 and FourPhonon 1.3, with our own scripts for the force constants", "known_error": "In our test of r²SCAN near 300 K on 7 crystals with such strongly damped phonons, it was typically a factor of 1.4 from the measured value, and mostly too low."}, "notes": ["The crystal is taken as perfectly ordered, and any mixing of its elements on one kind of site, as in a solid solution, would usually lower the conductivity, and greatly if their masses differ widely.", "The conductivity is a mean over directions, for the perfect lattice as it is at 0 K, whether or not that survives to this temperature.", "The force constants were fitted to the forces in 70 randomly displaced supercells, with Born charges found by perturbation theory with r²SCAN.", "The strongest bonds set the cubic forces' share, which says little of a loosely held atom.", "The carriers' medians are weighted by the heat that each mode carries, and that of the free path needn't be the product of the other two. These medians follow whichever modes still carry the heat, so more scattering can raise them.", "Branches are counted from the lowest at each wavevector.", "The phonons' mesh has 189 wavevectors, and a listed mode's share of the heat is that of all its equivalent wavevectors together. The modes nearest Γ also stand for the longer waves that the mesh misses, so their shares, and those of the lowest frequencies, depend on the mesh. The four-phonon rates are sampled at random, so the lifetime and share of a mode that is scattered mostly that way can be far off.", "Tunnelling between branches is in the conductivity, and is left out of the shares of the heat and of the medians.", "Wavevectors q are in the reciprocal axes of the conventional cell.", "The vibrations are calculated without spin–orbit coupling, which can shift them with such heavy atoms.", "The remaining notes are on the crystal's structure and ground state.", "r²SCAN puts Cu's and Ag's filled d levels too high, so such a compound's gap is typically 0.6 to 1.1 eV too narrow, and can close."], "caution": "Some of these results are doubtful; see the notes after them.", "structure": {"cell": {"a": 4.906, "b": 7.554, "c": 12.365}, "sites": [["Bi", "4a", 0.0765, 0.1217, 0.1333], ["Cu", "4a", 0.0185, 0.1205, 0.4371], ["Ni", "4a", 0.0046, 0.6302, 0.7494], ["S", "4a", 0.2147, 0.3791, 0.7035], ["S", "4a", 0.222, 0.6348, 0.9069], ["S", "4a", 0.2236, 0.1242, 0.9067]], "relaxed_in": "r²SCAN", "starting_structure": "a calculated one from the Open Quantum Materials Database"}, "values": {"conductivity_W_per_m_K": 1.2, "conductivity_by_axis_W_per_m_K": {"a": 1.1, "b": 1.5, "c": 0.97}, "isotopically_pure_conductivity_W_per_m_K": 1.2, "conductivity_in_100_nm_grains_W_per_m_K": 0.86, "conductivity_by_axis_within_one_100_nm_grain_W_per_m_K": {"a": 0.79, "b": 1.1, "c": 0.7}, "frequency_below_which_heat_is_carried_in_100_nm_grains_cm-1": {"50%": 31, "90%": 101}, "percent_of_heat_by_the_lowest_three_branches_in_100_nm_grains": 71, "lattice_thermal_diffusivity_mm2_per_s": 0.56, "isochoric_heat_capacity_MJ_per_m3_K": 2.12, "heat_carriers": {"median_free_path_nm": 32, "median_speed_km_per_s": 1.7, "median_lifetime_ps": 20, "percent_of_heat_capacity_that_carries_half_the_heat": 0.35}, "frequency_below_which_heat_is_carried_cm-1": {"50%": 25, "90%": 71}, "percent_of_heat_by_frequency_cm-1": {"0 to 20": 23, "20 to 40": 56, "40 to 60": 8, "60 to 80": 3, "80 to 100": 2, "100 to 120": 1, "120 to 140": 2, "over 140": 4}, "percent_of_heat_by_branch": {"1": 36, "2": 27, "3": 17, "4": 5, "5": 2, "6": 0, "7 to 72": 13}, "modes_that_carry_the_most_heat": [{"branch": 3, "at": "q = (0, 1/7, 0)", "equivalent_wavevectors": 2, "frequency_cm-1": 24, "speed_km_per_s": 3.6, "lifetime_ps": 40, "percent_of_heat": 6.8}, {"branch": 1, "at": "q = (0, 1/7, 0)", "equivalent_wavevectors": 2, "frequency_cm-1": 11, "speed_km_per_s": 1.8, "lifetime_ps": 110, "percent_of_heat": 4.5}, {"branch": 1, "at": "q = (1/9, 1/7, 0)", "equivalent_wavevectors": 4, "frequency_cm-1": 18, "speed_km_per_s": 1.7, "lifetime_ps": 56, "percent_of_heat": 4.5}, {"branch": 2, "at": "q = (0, 0, 1/3)", "equivalent_wavevectors": 2, "frequency_cm-1": 21, "speed_km_per_s": 2.2, "lifetime_ps": 39, "percent_of_heat": 4.4}, {"branch": 1, "at": "q = (1/9, 1/7, 1/3)", "equivalent_wavevectors": 8, "frequency_cm-1": 23, "speed_km_per_s": 1.6, "lifetime_ps": 25, "percent_of_heat": 3.8}, {"branch": 1, "at": "q = (0, 0, 1/3)", "equivalent_wavevectors": 2, "frequency_cm-1": 15, "speed_km_per_s": 1.6, "lifetime_ps": 62, "percent_of_heat": 3.7}, {"branch": 3, "at": "q = (1/9, 0, 0)", "equivalent_wavevectors": 2, "frequency_cm-1": 25, "speed_km_per_s": 3.0, "lifetime_ps": 24, "percent_of_heat": 3.7}, {"branch": 2, "at": "q = (1/9, 1/7, 0)", "equivalent_wavevectors": 4, "frequency_cm-1": 20, "speed_km_per_s": 1.9, "lifetime_ps": 35, "percent_of_heat": 3.6}], "heat_capacity_weighted_anharmonic_linewidth_percent_of_frequency": 4.4, "cubic_forces_at_classical_thermal_displacements_percent_of_harmonic": 28, "four_phonon_percent_of_heat_carrying_phonons_scattering": 16, "tunnelling_percent_of_conductivity": 15}, "ground_state": {"method": "r²SCAN", "program": "dft", "energy_above_hull_meV_per_atom": 0, "magnetic_order": "none"}, "notes_on_the_results": {"notes": ["The conductivity would be 17% higher without four-phonon scattering, and unchanged in the relaxation-time approximation.", "Our own correction for the longest sound waves, which phono3py's mesh samples poorly, gives 17% of the conductivity.", "The grains' walls are taken to scatter every phonon. The conductivity in grains includes 0.18 W/(m K) of tunnelling, which was calculated again with the walls' scattering added to the modes' widths. The values by axis within one grain include tunnelling.", "Tunnelling isn't calculated again for the mean values without four-phonon scattering and with one isotope of each element, but is held at 0.18 W/(m K).", "By the fitted force constants, the lowest optical mode at Γ is 34 cm⁻¹, moving the atoms mostly along b, with 64% of its kinetic energy on Bi, 16% on S and 11% on Cu; and the lowest mode of the waves that double the cell, at q = (0, 0, 1/2), is 22 cm⁻¹, moving the atoms mostly along b, with 55% of its kinetic energy on Bi, 20% on S, 14% on Cu and 11% on Ni. Under 40 cm⁻¹ the fit can be off by tens of cm⁻¹, and can hide a weak instability. A mode can be low because its atoms are heavy, so these shares needn't show which atom is held most loosely.", "At 600 K its phonons are strongly damped. Heat then also shifts their frequencies, which is left out, and can change the value by a third or more.", "A separate calculation of its harmonic spectrum, by frozen waves, found no imaginary mode at its own wavevectors.", "The remaining notes are on the crystal's structure and ground state.", "The ground state's band edges weren't searched for again with spin–orbit coupling, so its gap with that may be too wide."]}, "run_times": {"this_property": ["Drawing of randomly displaced supercells: 2 s on 4 vCPUs (AMD EPYC).", "r²SCAN single point, 74 runs: from 14 s (72 atoms, 2×2×2 k-mesh) to 2.1 min (120 atoms, 12 k-points) on 16 vCPUs, summing to 56 min.", "r²SCAN DFPT permittivity and Born charges with their ground state (24 atoms, 96 k-points, 200-point k-mesh for the density and further k-points of its own for the field's response): 9.4 min on 16 vCPUs (Intel Xeon).", "phono3py and FourPhonon, phonon Boltzmann transport with three-phonon scattering and randomly sampled four-phonon processes, after a fit of force constants to given forces (24 atoms, 189 three-phonon q-points): 4.6 min on 16 vCPUs (Intel Xeon).", "Together these used 19 vCPU-hours."]}}